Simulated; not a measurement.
{"formula": "SmCoC2", "space_group": "Cc", "property": "plasma frequency and Fermi velocity", "method": {"name": "r²SCAN", "program": "Our DFT code and BoltzTraP2 26.3.1", "known_error": "In our tests on 28 metals, its plasma frequencies missed the measured ones by 13% in the median and were mostly too high, most of all in the magnets Fe and FeSn, at 1.7 and 2.6 times the measured."}, "notes": ["BoltzTraP2 interpolated the bands from 768 irreducible k-points. The sums over the Fermi surface are at 300 K, without spin–orbit coupling. The plasma frequency is Drude's, unscreened. All electrons are taken to have one mean free path λ, which isn't calculated. Correlations that make electrons heavier are left out.", "These are the figures of the magnetic order that is given, and can change much with that order.", "The remaining notes are on the crystal's structure and ground state.", "Sm is calculated as trivalent, with its 4f electrons held in the core, so their moment and levels are left out. Its PAW file is pslibrary's, regenerated with an added f projector that was set by agreement with VASP."], "caution": "Some of these results are doubtful; see the notes after them.", "values": {"plasma_frequency_eV": 0.77, "rms_fermi_velocity_1e5_m_per_s": 1.37, "resistivity_times_mean_free_path_1e-16_ohm_m2": 124, "lowest_plasma_frequency_eV": 0.52, "highest_plasma_frequency_eV": 0.89, "resistivity_times_mean_free_path_along_best_axis_1e-16_ohm_m2": 92.7, "resistivity_times_mean_free_path_along_worst_axis_1e-16_ohm_m2": 226}, "structure": {"cell": {"a": 5.275, "b": 5.281, "c": 7.324, "beta": 101.41}, "sites": [["Sm", "4a", 0, 0.0711, 0], ["Co", "4a", 0.0564, 0.4301, 0.6952], ["C", "4a", 0.3281, 0.1816, 0.7736], ["C", "4a", 0.4828, 0.0752, 0.9281]], "relaxed_in": "r²SCAN", "starting_structure": "a calculated one from the Materials Project"}, "ground_state": {"method": "r²SCAN", "program": "our DFT code", "energy_above_hull_meV_per_atom": 0, "magnetic_order_without_4f_moments": "antiferromagnetic", "kind_of_order_is_decided_in_this_method": false}, "notes_on_the_results": {"notes": ["The plasma frequency is 0.89 eV at 18° from a, 0.85 along b and 0.52 at 18° from the normal to the ab plane, with a root mean square of 0.77. On their own k-mesh, these sums have 0.15 states per eV and atom at the Fermi level.", "The resistivity times λ is 92.7 × 10⁻¹⁶ Ω m² at 19° from a, 112 along b and 226 at 19° from the normal to the ab plane, with a harmonic mean of 124.", "In this method it has few carriers, whose number rests on a slight overlap of the bands, so these figures are only rough.", "The remaining notes are on the crystal's structure and ground state.", "The magnetic order is undecided, since the lowest states are too close to rank with confidence. Only some starts reach its moments, and DFT often gives such a metal moments that the real one lacks, so this one's may not be real."]}, "run_times": {"this_property": ["Our DFT code, r²SCAN single point with band energies, 5 runs (16 atoms, 490 k-points, spin-polarised): from 44 s (bands at 108 k-points) to 2.2 min (bands at 768 k-points) on 16 vCPUs (AMD EPYC), summing to 6.9 min.", "BoltzTraP2, band interpolation and Boltzmann transport, 3 runs (16 atoms, 8 bands): from 3 s (108 irreducible k-points) to 5 s (768 irreducible k-points) on 4 vCPUs (AMD EPYC), summing to 11 s.", "Together these used 1.8 vCPU-hours."]}}